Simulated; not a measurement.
{"title": "The residual resistivity of RhAl (CsCl type) with Ni on sites of Rh, 11.8 for each 100 of all its sites, which is 24% of its Rh sites", "composition, at.%": {"Rh": 38.2, "Al": 50.0, "Ni": 11.8}, "the perfect crystal": "RhAl (CsCl type), Pm-3m (221)", "series": ["The residual resistivity of RhAl (CsCl type) with Ni on sites of Rh", "The residual resistivity of RhAl (CsCl type) with defects, about 12 for each 100 of all the crystal's sites", "The residual resistivity of aluminides with Ni on sites of the other element, about 12 for each 100 of all the crystal's sites"], "method": "The Kubo–Greenwood formula, summed by our own script on the levels and velocities of plane-wave PAW DFT in VASP 6.6.1, in r²SCAN, PBEsol and LDA, all on structures that PBEsol relaxed at 400 eV on 2×2×2 k-points. Each method has one self-consistent run on each cell, on 8 other inequivalent k-points, at 400 eV, with a Gaussian smearing of 0.1 eV and the PBE PAW datasets Al, Ni and Rh. These cells have no spin, since PBEsol, begun with parallel moments, had kept none over 0.15 μB by the end of its relaxation, though its iterations can lose weak ones. A periodic cell conducts perfectly by itself, so each one's conductivity, as a mean over directions, was summed with an added scattering rate η of 0.1 to 0.5 eV (a Lorentzian's half width), and fitted to 1/(ρ + aη) + cη. The result is the cells' mean ρ, and the extrapolation is our own. The atoms are at rest, so it leaves out phonons, as well as grain boundaries, surfaces, spin–orbit coupling and localisation beyond the cell.", "structures found by": "Three supercells of different shapes each had 106 Rh and 106 Al sites. In each, 25 random Rh atoms were replaced by Ni. Each cell was shaken and relaxed on the learned potential PET-MAD, and PBEsol then relaxed its atoms and its cell. The disorder is frozen in, and wasn't annealed. We didn't calculate whether the crystal would hold so much, or would hold it in this form, so a real film may instead have other defects, clusters or a second phase.", "our tests": "We compared about 680 of our results with about 3 defects for each 100 sites, in PBEsol, with the dilute limit by another method and program, which they needn't match exactly. In hosts with ample carriers, about 530 defects with no spin gave a median of 0.99 times that limit, with four fifths between 0.78 and 1.22 times, and all between 0.3 and 2.5. Another 70 weak scatterers, whose limit is under 5 µΩ·cm, gave 0.8 to 2.3 times, and 34 that were run with spin 0.2 to 1.9. In semimetals and other hosts with few carriers, 46 gave 0.1 to 3.3 times. That leaves out the cases that we call unresolved and ten whose guests lay in another place, and no larger amount was compared. The functionals share these errors, so their spread is no bound on them.", "lab check": "This method narrowly passed its lab check on crystals. r²SCAN (or PBEsol, for three with moments) was off by a factor of 1.32 on average, where our limit for passing is 1.35, against the measured residual resistivities of 21 crystals with 2 to 26% of vacancies or solutes. It gave 0.6 to 1.3 times the measured value, but 3.5 times for one nitride whose perfect crystal is unstable. It put in the right order all ten pairs that differ only in amount, and whose measured values differ by over 20%. None had interstitials or exchanged atoms, and none was of NiAl, TiN, Ru, Mo, Rh or Ir.", "results": {"r²SCAN": {"the residual resistivity, in µΩ·cm": 37.2, "the same from each cell alone, µΩ·cm": [36.6, 31.9, 43.2], "the same from η of 0.2 to 0.6 eV, µΩ·cm": 41.8, "the same for the perfect crystal, which should give zero, µΩ·cm": 0.7, "states at the Fermi level, per eV and atom": 0.41, "the perfect crystal's states there": 0.23}, "PBEsol": {"the residual resistivity, in µΩ·cm": 33.1, "the same from each cell alone, µΩ·cm": [34.9, 27.3, 37.0], "the same from η of 0.2 to 0.6 eV, µΩ·cm": 37.2, "the same for the perfect crystal, which should give zero, µΩ·cm": 0.7, "states at the Fermi level, per eV and atom": 0.44, "the perfect crystal's states there": 0.25}, "LDA": {"the residual resistivity, in µΩ·cm": 31.9, "the same from each cell alone, µΩ·cm": [34.4, 25.9, 35.4], "the same from η of 0.2 to 0.6 eV, µΩ·cm": 35.9, "the same for the perfect crystal, which should give zero, µΩ·cm": 0.7, "states at the Fermi level, per eV and atom": 0.45, "the perfect crystal's states there": 0.25}}, "the methods' range, as % of their mean": 16, "the resistivity over the number of defects for each 100 of all the sites, µΩ·cm": {"r²SCAN": 3.2, "PBEsol": 2.8, "LDA": 2.7}, "the relaxed cells, in PBEsol": {"density, g/cm³": 7.7, "the perfect crystal's density, g/cm³": 8.22, "swelling over the perfect crystal with as many sites, % by volume (unsure by 0.5 points or more)": -1.8, "the largest principal strain of any cell against the perfect crystal, at equal volumes, % (unsure by up to 2 points)": 0.3, "rms move of the atoms from their sites, Å": 0.04, "shortest and typical distance from an atom of the first element to the nearest of the second, Å": {"Ni–Ni": [2.94, 3.01], "Ni–Rh": [2.88, 2.92], "Ni–Al": [2.47, 2.51], "Rh–Rh": [2.9, 2.94], "Rh–Al": [2.52, 2.55], "Al–Al": [2.73, 2.9]}}, "the first cell": {"vectors, Å": [[0.0, -11.808, 5.919], [2.954, -5.911, -11.851], [14.728, 2.95, 2.954]], "atoms, Å": [["Al", 4.38, -10.32, -7.38], ["Al", 4.41, -16.24, -4.43], ["Al", 4.38, -13.3, -4.45], ["Al", 4.41, -13.33, -1.5], ["Al", 4.4, -10.34, -4.5], ["Al", 4.42, -10.33, -1.5], ["Al", 4.45, -10.35, 1.49], ["Al", 4.46, -10.33, 4.44], ["Al", 4.42, -7.36, -7.35], ["Al", 4.41, -7.32, -4.52], ["Al", 4.4, -7.35, -1.52], ["Al", 4.44, -7.35, 1.5], ["Al", 4.45, -7.37, 4.44], ["Al", 4.42, -4.44, -7.36], ["Al", 4.39, -4.46, -4.49], ["Al", 4.39, -4.42, -1.52], ["Al", 4.44, -4.42, 1.5], ["Al", 7.36, -10.33, -7.39], ["Al", 4.43, -13.32, 1.48], ["Al", 4.43, -1.51, -1.5], ["Al", 4.43, -1.5, 1.49], ["Al", 7.39, -16.23, -4.46], ["Al", 7.4, -13.3, -4.45], ["Al", 7.37, -13.32, -1.46], ["Al", 7.36, -10.35, -4.45], ["Al", 7.37, -10.36, -1.51], ["Al", 7.34, -10.36, 1.49], ["Al", 7.33, -10.34, 4.44], ["Al", 7.33, -7.38, -7.36], ["Al", 7.32, -7.38, -4.5], ["Al", 7.36, -7.38, -1.51], ["Al", 7.35, -7.35, 1.49], ["Al", 7.36, -7.35, 4.46], ["Al", 10.3, -13.27, -4.47], ["Al", 7.34, -4.4, -7.35], ["Al", 7.33, -4.39, -4.53], ["Al", 7.34, -4.41, -1.49], ["Al", 7.34, -4.42, 1.49], ["Al", 7.38, -4.46, 4.45], ["Al", 7.33, -13.32, 1.44], ["Al", 7.32, -1.5, -1.49], ["Al", 7.35, -1.5, 1.48], ["Al", 10.34, -7.39, -7.4], ["Al", 7.35, -10.32, 7.38], ["Al", 10.29, -13.29, -1.49], ["Al", 10.32, -10.38, -4.45], ["Al", 10.3, -10.37, -1.51], ["Al", 10.31, -10.34, 1.47], ["Al", 10.32, -10.36, 4.45], ["Al", 10.33, -7.38, -4.46], ["Al", 10.32, -7.38, -1.51], ["Al", 10.31, -7.38, 1.47], ["Al", 10.31, -7.32, 4.47], ["Al", 13.3, -13.22, -4.49], ["Al", 10.32, -4.42, -7.4], ["Al", 10.31, -4.41, -4.48], ["Al", 10.32, -4.42, -1.49], ["Al", 10.36, -4.39, 1.46], ["Al", 10.37, -4.43, 4.49], ["Al", 10.3, -1.51, -4.47], ["Al", 10.34, -1.49, -1.45], ["Al", 10.38, -1.51, 1.45], ["Al", 13.32, -7.43, -7.39], ["Al", 10.33, 1.45, 1.45], ["Al", 13.31, -13.29, -1.5], ["Al", 13.33, -10.41, -4.5], ["Al", 13.29, -10.37, -1.51], ["Al", 13.26, -10.34, 1.48], ["Al", 13.24, -10.36, 4.45], ["Al", 13.31, -7.39, -4.44], ["Al", 13.29, -7.37, -1.52], ["Al", 13.26, -7.38, 1.46], ["Al", 13.25, -7.36, 4.44], ["Al", 13.22, -7.34, 7.38], ["Al", 13.3, -4.42, -7.41], ["Al", 13.35, -4.39, -4.42], ["Al", 13.3, -4.41, -1.53], ["Al", 13.22, -4.38, 1.46], ["Al", 13.2, -4.4, 4.46], ["Al", 16.16, -10.37, -4.46], ["Al", 13.32, -1.53, -4.45], ["Al", 13.24, -1.5, -1.46], ["Al", 13.19, -1.52, 1.44], ["Al", 13.23, -1.5, 4.47], ["Al", 13.24, 1.44, 1.45], ["Al", 16.21, -4.44, -7.38], ["Al", 16.2, -13.29, -1.48], ["Al", 16.22, -10.37, -1.51], ["Al", 16.22, -10.36, 1.46], ["Al", 1.5, -13.31, 1.5], ["Al", 16.2, -7.38, -4.44], ["Al", 16.2, -7.38, -1.54], ["Al", 1.48, -10.32, -1.49], ["Al", 1.48, -10.33, 1.48], ["Al", 1.48, -10.34, 4.44], ["Al", 16.17, -4.37, -4.41], ["Al", 16.21, -4.36, -1.55], ["Al", 1.5, -7.35, -1.5], ["Al", 1.47, -7.37, 1.48], ["Al", 4.4, -13.28, -7.39], ["Al", 16.2, -1.53, -4.43], ["Al", 1.53, -4.48, -4.44], ["Al", 1.52, -4.43, -1.52], ["Al", 1.44, -4.41, 1.52], ["Al", 1.49, -1.51, -1.49], ["Al", 4.4, -7.41, -10.34], ["Ni", 2.94, -14.77, -2.98], ["Ni", 2.92, -11.84, -5.94], ["Ni", 2.93, -8.87, -8.85], ["Ni", 2.95, -5.88, -5.98], ["Ni", 2.97, -5.92, -2.97], ["Ni", 2.98, -2.95, -2.96], ["Ni", 5.89, -11.85, 2.96], ["Ni", 5.88, -8.9, -5.93], ["Ni", 5.9, -8.82, 5.9], ["Ni", 5.91, -5.88, -5.94], ["Ni", 5.9, -5.87, 2.97], ["Ni", 5.83, -2.93, -5.95], ["Ni", 5.86, -2.98, 0.02], ["Ni", 8.82, -11.83, -2.96], ["Ni", 8.85, -2.95, -5.92], ["Ni", 11.77, -11.81, -5.93], ["Ni", 11.83, -5.91, 5.87], ["Ni", 11.79, -2.99, -0.07], ["Ni", 11.79, -2.96, 2.96], ["Ni", 11.76, -0.01, -0.01], ["Ni", 14.76, -11.84, -2.95], ["Ni", 14.75, -8.86, -5.86], ["Ni", 14.74, -5.9, -2.98], ["Ni", 14.78, -2.94, -5.97], ["Ni", 14.71, -2.9, -2.91], ["Rh", 17.65, -8.87, -5.91], ["Rh", 14.72, 2.93, 2.95], ["Rh", 2.94, -14.78, -5.93], ["Rh", 2.94, -11.82, -2.98], ["Rh", 2.96, -11.81, 0.0], ["Rh", 2.97, -11.81, 2.96], ["Rh", 2.93, -8.83, -5.93], ["Rh", 2.95, -8.84, -2.99], ["Rh", 2.95, -8.84, 0.0], ["Rh", 2.97, -8.84, 2.96], ["Rh", 2.95, -5.91, -8.88], ["Rh", 2.96, -5.89, 0.01], ["Rh", 2.95, -5.89, 2.99], ["Rh", 2.93, -2.97, -5.93], ["Rh", 2.95, -2.96, 0.01], ["Rh", 2.95, -0.02, 0.0], ["Rh", 5.91, -14.78, -5.93], ["Rh", 5.89, -14.77, -2.97], ["Rh", 5.87, -11.83, -5.93], ["Rh", 5.88, -11.83, -2.99], ["Rh", 5.89, -11.82, -0.01], ["Rh", 5.88, -8.86, -8.85], ["Rh", 5.88, -8.86, -3.01], ["Rh", 5.89, -8.85, -0.01], ["Rh", 5.9, -8.84, 2.96], ["Rh", 5.9, -5.91, -8.87], ["Rh", 5.88, -5.91, -3.01], ["Rh", 5.89, -5.89, -0.01], ["Rh", 5.88, -2.98, -2.99], ["Rh", 5.89, -2.96, 2.99], ["Rh", 5.88, -0.02, 0.0], ["Rh", 8.85, -14.76, -2.96], ["Rh", 8.83, -11.81, -5.93], ["Rh", 8.82, -11.83, -0.01], ["Rh", 8.82, -11.82, 2.96], ["Rh", 8.84, -8.86, -5.92], ["Rh", 8.83, -8.87, -2.98], ["Rh", 8.83, -8.86, -0.01], ["Rh", 8.83, -8.85, 2.97], ["Rh", 8.83, -8.85, 5.91], ["Rh", 8.84, -5.9, -8.87], ["Rh", 8.84, -5.89, -5.93], ["Rh", 8.83, -5.89, -2.99], ["Rh", 8.84, -5.89, -0.02], ["Rh", 8.85, -5.89, 2.96], ["Rh", 8.82, -2.95, -2.98], ["Rh", 8.83, -2.96, 0.0], ["Rh", 8.87, -2.96, 2.97], ["Rh", 8.83, -0.02, 0.0], ["Rh", 11.8, -14.75, -2.99], ["Rh", 11.8, -11.82, -2.99], ["Rh", 11.79, -11.83, -0.02], ["Rh", 11.79, -11.83, 2.95], ["Rh", 11.83, -8.88, -5.92], ["Rh", 11.8, -8.88, -2.99], ["Rh", 11.79, -8.88, -0.02], ["Rh", 11.78, -8.86, 2.96], ["Rh", 11.78, -8.85, 5.9], ["Rh", 11.81, -5.92, -8.9], ["Rh", 11.82, -5.9, -5.93], ["Rh", 11.82, -5.9, -2.99], ["Rh", 11.79, -5.9, -0.04], ["Rh", 11.79, -5.88, 2.94], ["Rh", 11.83, -2.96, -5.94], ["Rh", 11.79, -2.96, -2.99], ["Rh", 11.79, -0.03, 2.95], ["Rh", 14.74, -14.76, -3.0], ["Rh", 14.75, -11.83, 0.01], ["Rh", 14.73, -11.83, 2.97], ["Rh", 14.74, -8.9, -2.97], ["Rh", 14.74, -8.86, -0.02], ["Rh", 14.73, -8.86, 2.95], ["Rh", 14.72, -8.87, 5.91], ["Rh", 14.76, -5.89, -5.9], ["Rh", 14.74, -5.88, -0.04], ["Rh", 14.72, -5.88, 2.95], ["Rh", 14.73, -5.91, 5.91], ["Rh", 14.74, -2.95, -0.01], ["Rh", 14.71, -2.94, 2.96], ["Rh", 14.74, -0.03, -0.01], ["Rh", 14.71, -0.02, 2.96]]}, "run_times": ["relaxations with the learned potential PET-MAD, and not DFT, 4 runs (212 atoms): 20 to 36 s each on 4 vCPUs (AMD EPYC, Intel Xeon).", "PBEsol test for moments, in VASP, 3 runs (212 atoms): 1,521 to 1,692 s each on 32 vCPUs (AMD EPYC).", "PBEsol relaxation, in VASP, 4 runs (212 atoms): 643 to 1,858 s each on 32 vCPUs (AMD EPYC).", "r²SCAN single point with optical matrix elements, in VASP, 6 runs (212 atoms): 1,139 to 6,718 s each on 32 vCPUs (AMD EPYC, Intel Xeon).", "PBEsol single point with optical matrix elements, in VASP, 6 runs (212 atoms): 793 to 2,819 s each on 32 vCPUs (AMD EPYC, Intel Xeon).", "LDA single point with optical matrix elements, in VASP, 6 runs (212 atoms): 850 to 2,786 s each on 32 vCPUs (AMD EPYC, Intel Xeon)."]}